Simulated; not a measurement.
{"formula": "DyNiGa4", "space_group": "Cmcm", "property": "Bader charges", "method": {"name": "r²SCAN, with Bader's analysis of the density", "program": "our DFT code", "known_error": "In our tests on ten compounds of lanthanides with 4f in the core, our DFT code's charge on the lanthanide was 0.03 to 0.08 e higher than VASP's, and no other element's differed by more."}, "notes": ["Sites are numbered by element in the order of the structure's list, and are given only where an element's atoms differ by 0.05 e or more.", "A Bader charge is not an oxidation state: in a salt it's usually smaller, and in an alloy it also counts how the atoms share the space.", "Our own script averages the atoms' charges, and gives any maximum of the density on a bond between two like atoms of a non-metal or metalloid to those atoms.", "Electrons between the atoms, as in an electride, count as an atom's unless the density has a maximum there.", "The remaining notes are on the crystal's structure and ground state.", "Dy is calculated as trivalent, with its 4f electrons held in the core, so their moment and levels are left out. Its PAW file is pslibrary's, regenerated with an added f projector that was set by agreement with VASP."], "values": {"mean_charges_e": {"Dy": 1.51, "Ni": -0.75, "Ga": -0.19}, "charges_of_unlike_sites_e": {"Ga1": -0.38, "Ga2": -0.2, "Ga3": -0.09}, "mean_basin_volumes_Å3": {"Dy": 16.6, "Ni": 14.4, "Ga": 17.3}}, "structure": {"cell": {"a": 4.056, "b": 15.141, "c": 6.525}, "sites": [["Dy", "4c", 0, 0.3811, 0.25], ["Ni", "4c", 0, 0.7243, 0.25], ["Ga", "4a", 0, 0, 0], ["Ga", "4c", 0, 0.5713, 0.25], ["Ga", "8f", 0, 0.1861, 0.052]], "relaxed_in": "r²SCAN", "starting_structure": "a calculated one from the Materials Project"}, "ground_state": {"method": "r²SCAN", "program": "our DFT code", "energy_above_hull_meV_per_atom": 0, "magnetic_order_without_4f_moments": "none"}, "run_times": {"this_property": ["Our DFT code, r²SCAN single point with Bader charges (12 atoms, 480 k-points): 19 s on 16 vCPUs (AMD EPYC)."]}}